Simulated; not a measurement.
{"formula": "C13H9ClF5N", "space_group": "Pc", "property": "spin–orbit splittings at the band edges", "method": {"name": "r²SCAN with spin–orbit coupling", "program": "dft", "known_error": "In our tests on 11 semiconductors with no atom heavier than tellurium, r²SCAN's split-off energies were typically 5% under the measured ones (in Carrier and Wei, arXiv:cond-mat/0403409), while its gaps are usually too narrow, and its spin splittings have had only one test against measurement (Sakano et al., arXiv:1205.3005)."}, "notes": ["The bands, and so the gap, were made self-consistent with spin–orbit coupling, with no atom moved.", "Coordinates of k are in the reciprocal axes of the conventional cell.", "The remaining notes are on the crystal's structure and ground state.", "In a crystal of molecules, the gap in r²SCAN+rVV10 was typically 35 to 45% narrower than by G₀W₀ in our tests."], "structure": {"cell": {"a": 11.468, "b": 7.446, "c": 7.578, "beta": 101.92}, "sites": [["C", "2a", 0, 0.1225, 0], ["C", "2a", -0.0108, 0.3296, 0.2411], ["C", "2a", 0.0535, 0.2078, 0.1596], ["C", "2a", 0.2415, 0.2666, 0.7667], ["C", "2a", 0.2904, 0.3682, 0.917], ["C", "2a", 0.3139, 0.151, 0.6944], ["C", "2a", 0.4105, 0.3525, 0.9946], ["C", "2a", 0.4332, 0.1368, 0.775], ["C", "2a", 0.485, 0.2368, 0.9255], ["C", "2a", 0.613, 0.2092, 0.0128], ["C", "2a", 0.8198, 0.2821, 1.0023], ["C", "2a", 0.882, 0.1591, 0.9196], ["C", "2a", 0.8715, 0.367, 0.1622], ["H", "2a", 0.0495, 0.0267, 0.9371], ["H", "2a", 0.0298, 0.3957, 0.3658], ["H", "2a", 0.1458, 0.1792, 0.2209], ["H", "2a", 0.6298, 0.2474, 0.1548], ["H", "2a", 0.6379, 0.0688, 1.0019], ["H", "2a", 0.6773, 0.2975, 0.784], ["H", "2a", 0.6778, 0.4575, 0.9443], ["H", "2a", 0.8396, 0.0945, 0.7944], ["H", "2a", 0.8204, 0.4621, 0.2231], ["N", "2a", 0.6949, 0.32, 0.9243], ["Cl", "2a", 0.657, 0.2846, 0.5079], ["F", "2a", 0.1267, 0.2811, 0.6913], ["F", "2a", 0.2214, 0.4814, 0.986], ["F", "2a", 0.268, 0.0537, 0.5483], ["F", "2a", 0.4527, 0.4494, 0.1416], ["F", "2a", 0.4995, 0.0196, 0.7069]], "relaxed_in": "r²SCAN+rVV10", "starting_structure": "a measured one from the Crystallography Open Database"}, "values": {"r²SCAN_gap_without_the_coupling_eV": 4.38, "r²SCAN_gap_with_the_coupling_eV": 4.36, "valence_top_at": "near k = (0.17, 0.5, 0.42)", "conduction_bottom_at": "Γ", "valence_spin_splitting_meV": 4, "conduction_spin_splitting_meV": 0, "conduction_spin_splitting_coefficient_α_eV_Å": "under 0.05"}, "ground_state": {"method": "r²SCAN+rVV10", "program": "dft", "energy_above_hull_meV_per_atom": 315, "magnetic_order": "none"}, "notes_on_the_results": {"notes": ["Without the coupling, neither edge is a threefold level that lies clear of the other bands, so no split-off energy is given.", "Spins at the valence edge: the band's two branches lie 3.5 meV apart. The edge lies 0.105 Å⁻¹ from the zone-boundary point k = (0, 0.5, 0.5), where time reversal makes them meet, and 2.8 meV higher than the band there. At that point the level is fourfold, or nearly, so no one linear coefficient describes it.", "Spins at the conduction edge: the band's two branches lie within 1 meV of each other. Near Γ they have no splitting that is linear in k, or one with a coefficient under 0.05 eV Å."]}, "run_times": {"this_property": ["r²SCAN single point, 2 runs (58 atoms): 26 s (18 k-points) and 37 s (60 k-points) on 16 vCPUs (Intel Xeon).", "r²SCAN single point with band energies, 2 runs (58 atoms, 18 k-points): 24 s (bands at 68 k-points) and 43 s (bands at 37 k-points) on 16 vCPUs (AMD EPYC).", "r²SCAN+SOC single point with band energies (58 atoms, 18 k-points, with a search for the band edges over many further k-points): 2.5 min on 16 vCPUs (AMD EPYC).", "Together these used 74 vCPU-minutes."]}}